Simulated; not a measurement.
{"formula": "SrCa5S6", "space_group": "C2/m", "property": "phonon spectrum", "method": {"name": "harmonic phonons by finite displacements in r²SCAN", "program": "The DFT code for the forces and phonopy 4.13 for the interpolation, with our own scripts for the force constants and sums", "known_error": "In our tests of r²SCAN on insulators without moments, the highest optical frequency at Γ, without any longitudinal shift, was typically 1.3% from the measured one (91 crystals) and the entropy at 298 K 1.2% (62), with nine in ten within about 6 and 4%, but one soft polar mode was 30% too low."}, "notes": ["The force constants are from frozen waves at 6 distinct wavevectors, on a superlattice that is at least 14 Å across.", "The LO–TO splitting is from Born charges and ε∞ found by perturbation theory with r²SCAN.", "The optical frequencies at Γ are without the shift of the longitudinal modes.", "The sums over the modes are given whether or not the crystal survives to each temperature, and leave out anharmonicity and thermal expansion.", "An instability between the calculated wavevectors could be missed, as could a weak one to a uniform strain.", "The Debye temperature is that of a Debye spectrum with the same mean frequency, and can lie far from the usual one, which rests on the sound waves.", "The dispersion's lines are in the reciprocal axes of the conventional cell, and run from Γ up to the wave that doubles the primitive cell. A point with * is interpolated, which is least sure for the lowest branches, and can make a real mode imaginary. At ζ = 0 the longitudinal modes have their shift for that direction.", "Wavevectors q are in the reciprocal axes of the conventional cell. After ≡ comes the shortest equivalent one.", "The remaining notes are on the crystal's structure and ground state.", "The gap in r²SCAN is typically 20 to 30% too narrow, by our tests."], "structure": {"cell": {"a": 7.053, "b": 12.215, "c": 7.05, "beta": 109.49}, "sites": [["Sr", "2a", 0, 0, 0], ["Ca", "2d", 0, 0.5, 0.5], ["Ca", "4g", 0, 0.3331, 0], ["Ca", "4h", 0, 0.1664, 0.5], ["S", "4i", 0.2561, 0, 0.7447], ["S", "8j", 0.2446, 0.3294, 0.746]], "relaxed_in": "r²SCAN", "starting_structure": "a calculated one from the Alexandria database"}, "values": {"has_imaginary_modes": false, "highest_frequency_cm-1": 341, "optical_frequencies_at_gamma_cm-1": [125, 132, 133, 151, 155, 159, 160, 164, 164, 166, 189, 190, 194, 195, 197, 202, 206, 212, 215, 216, 218, 220, 221, 232, 239, 239, 240, 245, 250, 254, 257, 268, 272], "highest_longitudinal_frequency_at_gamma_cm-1": 341, "frequencies_at_zone_boundary_cm-1": {"q = (1, 0, 0) ≡ (0, 1, 0)": [84, 97, 100, 109, 115, 119, 139, 147, 150, 156, 157, 160, 162, 165, 178, 190, 190, 194, 203, 204, 207, 214, 217, 220, 224, 225, 228, 241, 241, 245, 255, 256, 268, 268, 301, 321], "q = (1/2, 1/2, 0)": [87, 100, 101, 112, 114, 137, 139, 147, 149, 150, 161, 165, 166, 169, 186, 187, 198, 203, 204, 205, 211, 214, 216, 218, 220, 220, 232, 234, 240, 247, 254, 254, 262, 264, 299, 314], "q = (0, 0, 1/2)": [90, 90, 102, 102, 119, 141, 144, 151, 153, 155, 159, 162, 163, 166, 194, 197, 198, 200, 200, 201, 212, 212, 213, 215, 219, 222, 235, 236, 240, 241, 250, 250, 254, 256, 318, 331], "q = (1/2, 1/2, 1/2)": [91, 99, 104, 108, 120, 121, 128, 134, 137, 151, 152, 155, 177, 181, 182, 187, 189, 194, 201, 207, 210, 212, 217, 219, 221, 223, 231, 238, 248, 251, 259, 262, 265, 272, 291, 299], "q = (1, 0, 1/2) ≡ (0, 1, 1/2)": [99, 99, 108, 117, 120, 128, 132, 133, 137, 139, 148, 164, 186, 186, 191, 192, 197, 202, 202, 208, 208, 211, 213, 214, 215, 225, 227, 234, 241, 246, 261, 261, 267, 279, 279, 289]}, "dispersion_cm-1": {"(ζ, 0, 0)": {"ζ = 0": [0, 0, 0, 126, 132, 133, 151, 155, 159, 160, 164, 164, 166, 189, 190, 194, 195, 201, 202, 206, 213, 215, 216, 220, 221, 232, 235, 239, 240, 245, 250, 250, 257, 268, 272, 341], "ζ = 1/2*": [93, 94, 105, 110, 121, 130, 136, 139, 150, 152, 158, 159, 162, 189, 190, 195, 198, 201, 201, 208, 208, 210, 211, 217, 219, 221, 231, 236, 244, 244, 247, 254, 264, 274, 281, 324], "ζ = 1": [84, 97, 100, 109, 115, 119, 139, 147, 150, 156, 157, 160, 162, 165, 178, 190, 190, 194, 203, 204, 207, 214, 217, 220, 224, 225, 228, 241, 241, 245, 255, 256, 268, 268, 301, 321]}, "(0, ζ, 0)": {"ζ = 0": [0, 0, 0, 125, 133, 133, 151, 155, 159, 160, 164, 164, 166, 189, 190, 195, 197, 197, 204, 206, 212, 215, 216, 218, 220, 232, 239, 239, 240, 245, 250, 252, 254, 268, 272, 341], "ζ = 1/2*": [46, 57, 82, 118, 122, 130, 143, 152, 153, 154, 161, 162, 165, 171, 189, 191, 191, 197, 199, 206, 210, 214, 219, 226, 226, 231, 233, 240, 243, 249, 250, 259, 262, 266, 275, 334], "ζ = 1": [84, 97, 100, 109, 115, 119, 139, 147, 150, 156, 157, 160, 162, 165, 178, 190, 190, 194, 203, 204, 207, 214, 217, 220, 224, 225, 228, 241, 241, 245, 255, 256, 268, 268, 301, 321]}, "(0, 0, ζ)": {"ζ = 0": [0, 0, 0, 126, 132, 133, 151, 155, 159, 160, 164, 164, 166, 189, 190, 194, 195, 198, 202, 206, 215, 216, 218, 220, 221, 232, 234, 239, 240, 245, 250, 253, 257, 264, 272, 341], "ζ = 1/4*": [50, 51, 76, 126, 126, 127, 146, 148, 155, 159, 161, 162, 165, 192, 195, 197, 197, 199, 202, 210, 210, 212, 216, 217, 221, 221, 228, 238, 239, 245, 247, 250, 255, 257, 301, 338], "ζ = 1/2": [90, 90, 102, 102, 119, 141, 144, 151, 153, 155, 159, 162, 163, 166, 194, 197, 198, 200, 200, 201, 212, 212, 213, 215, 219, 222, 235, 236, 240, 241, 250, 250, 254, 256, 318, 331]}}, "density_of_states": {"bin_width_cm-1": 20, "percent_of_modes": [0, 0, 1, 2, 4, 6, 8, 12, 5, 12, 16, 13, 11, 5, 3, 2, 1, 0]}, "mean_frequency_cm-1": 193, "mean_frequency_by_element_cm-1": {"Sr": 133, "Ca": 182, "S": 213}, "debye_temperature_of_the_mean_frequency_K": 370, "widest_gap_cm-1": 0, "zero_point_energy_meV_per_atom": 35.9, "vibrational_free_energy_meV_per_atom": {"50 K": 36, "100 K": 33, "200 K": 19, "298 K": -7, "600 K": -126, "1000 K": -344}, "vibrational_entropy_J_per_K_mol_atoms": {"50 K": 1.6, "100 K": 7.7, "200 K": 20.1, "298 K": 29.0, "600 K": 45.7, "1000 K": 58.3}, "isochoric_heat_capacity_J_per_K_mol_atoms": {"50 K": 4.4, "100 K": 13.8, "200 K": 21.1, "298 K": 23.1, "600 K": 24.5, "1000 K": 24.8}, "isochoric_specific_heat_at_298_K_J_per_g_K": 0.577, "mean_on_site_force_constant_N_per_m": {"Sr": 105, "Ca": 85, "S": 90}, "rms_displacement_along_one_axis_at_298_K_Å": {"Sr": 0.086, "Ca": 0.091, "S": 0.088}, "rms_displacement_along_one_axis_at_0_K_Å": {"Sr": 0.041, "Ca": 0.051, "S": 0.052}, "rms_displacement_by_axis_at_298_K_Å": {"Sr": {"a": 0.086, "b": 0.086, "c": 0.086}, "Ca": {"a": 0.091, "b": 0.091, "c": 0.091}, "S": {"a": 0.088, "b": 0.088, "c": 0.088}}}, "ground_state": {"method": "r²SCAN", "program": "dft", "energy_above_hull_meV_per_atom": 10, "magnetic_order": "none"}, "notes_on_the_results": {"notes": ["The zone's boundary is listed only where a wave doubles the cell. The softest mode there has 49% of its kinetic energy on Sr, 26% on S and 25% on Ca. Sr moves furthest.", "The spectrum has no gap wider than 6 cm⁻¹."]}, "run_times": {"this_property": ["r²SCAN single point, 27 runs (12 atoms, 4×4×4 k-mesh): 19 to 30 s each on 4 vCPUs (AMD EPYC), summing to 12 min.", "r²SCAN single point, 72 runs (24 atoms, 32 k-points): 11 to 18 s each on 16 vCPUs, summing to 16 min.", "r²SCAN DFPT permittivity and Born charges with their ground state (12 atoms, 36 k-points, further k-points of its own for the field's response): 18 s on 16 vCPUs (AMD EPYC).", "phonopy, phonon spectrum and thermal properties from given force constants (12 atoms): 3 s on 4 vCPUs (AMD EPYC).", "phonopy, phonon density of states from given force constants (12 atoms): 2 s on 4 vCPUs (AMD EPYC).", "phonopy, phonon dispersion from given force constants (12 atoms): 2 s on 4 vCPUs (AMD EPYC).", "Together these used 5.3 vCPU-hours."]}}